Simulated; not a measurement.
{"formula": "NaGe3P3", "space_group": "Pmc2_1", "property": "surface energy and band edges", "of": {"face": "(1 1 0)", "termination": "P, with Na at 0.23 Å beneath it as cut"}, "method": {"name": "r²SCAN on a slab, with HSE06 for the band edges that are marked so", "program": "dft", "known_error": "In our tests on ten faces, ionisation energies were on average 0.4 eV off in HSE06 and 0.8 in r²SCAN, and up to 1.1 and 1.7 too low (MgO), and seven faces' affinities 0.3 and 0.4 eV off on average, and up to 0.9 and 1.2; the surface energy is untested."}, "notes": ["The band edges are the crystal's own, and leave out the face's states in the gap.", "The cut breaks 8.4 Ge–P (2.33 to 2.40 Å) and 4.2 Na–P (2.98 to 3.11 Å) bonds per nm², for the two new faces together.", "The slab is bare and stoichiometric. A learned potential (PET-OMat) chose its cut and starting positions, from which r²SCAN relaxed it, with its middle held. A reconstruction may have been missed.", "The remaining notes are on the crystal's structure and ground state.", "The gap in r²SCAN is typically 20 to 30% too narrow, by our tests."], "caution": "Some of these results are doubtful; see the notes after them.", "structure": {"cell": {"a": 3.63, "b": 8.412, "c": 10.444}, "sites": [["Na", "2a", 0, 0.1345, 0], ["Ge", "2a", 0, 0.2053, 0.2854], ["Ge", "2a", 0, 0.502, 0.8508], ["Ge", "2b", 0.5, 0.317, 0.5853], ["P", "2a", 0, 0.2725, 0.7209], ["P", "2b", 0.5, 0.129, 0.4226], ["P", "2b", 0.5, 0.434, 0.9875]], "relaxed_in": "r²SCAN", "starting_structure": "a measured one from the Crystallography Open Database", "slab": {"atoms": 84, "thickness_A": 20.0, "surface_cell": {"a": 9.16, "b": 10.44, "gamma": 90.0}}}, "values": {"surface_energy_J_per_m2": 0.8, "ionisation_energy_eV": 4.84, "electron_affinity_eV": 3.44, "ionisation_energy_hse06_eV": 5.04, "electron_affinity_hse06_eV": 3.23, "gap_at_face_eV": 0.93, "filled_surface_states_above_valence_top_eV": 0.19, "empty_surface_states_below_conduction_bottom_eV": 0.27, "tensile_surface_stress_averaged_over_directions_N_per_m": 0.7, "outer_atoms_move_out_from_slab_middle_A": {"P": 0.13}}, "ground_state": {"method": "r²SCAN", "program": "dft", "energy_above_hull_meV_per_atom": 0, "magnetic_order": "none"}, "notes_on_the_results": {"notes": ["Relaxing forms new P–P bonds of 2.19 Å.", "It moves P atoms by up to 1.1 Å, so the values are of a face that has rearranged, and may no longer end as it was cut."]}, "run_times": {"this_property": ["The learned potential PET-OMat, first guess at the structure, which DFT may not use (14 atoms): 11 s on 4 vCPUs (Intel Xeon).", "The learned potential PET-OMat, screening and relaxations of candidate slabs, 4 runs (at most 128 atoms): from 2.0 min (1 face) to 5.7 min (12 faces) on 16 vCPUs, summing to 12 min.", "r²SCAN relaxation in a fixed cell (28 atoms, 10 k-points, cell with vacuum, 7 steps): 2.0 min on 4 vCPUs (Intel Xeon Platinum 8175M).", "r²SCAN relaxation in a fixed cell, 6 runs (cell with vacuum): from 44 s (42 atoms, 10 k-points, 6 steps) to 3.7 min (84 atoms, 9 k-points, 9 steps) on 16 vCPUs (Intel Xeon), summing to 11 min.", "r²SCAN single point, 8 runs: from 15 s (14 atoms, 42 k-points) to 68 s (28 atoms, 12 k-points, cell with vacuum) on 4 vCPUs, summing to 4.7 min.", "r²SCAN single point, 17 runs: from 20 s (42 atoms, 12 k-points, cell with vacuum) to 5.3 min (84 atoms, 40 k-points, cell with vacuum) on 16 vCPUs (Intel Xeon), summing to 29 min.", "r²SCAN single point with band energies, 2 runs (12 k-points, cell with vacuum): 71 s (42 atoms, bands at 21 k-points) and 4.9 min (84 atoms, bands at 12 k-points) on 16 vCPUs (Intel Xeon).", "r²SCAN single point with band energies, 2 runs (14 atoms, bands at 1 k-point): 11 s (30 k-points) and 15 s (48 k-points) on 4 vCPUs (Intel Xeon).", "HSE06 single point with band energies (14 atoms, 48 k-points, bands at 2 k-points): 24 s on 16 vCPUs (AMD EPYC).", "HSE06 single point, 3 runs (cell with vacuum): from 84 s (28 atoms, 8 k-points) to 4.3 min (56 atoms, 4 k-points) on 16 vCPUs (Intel Xeon), summing to 9.4 min.", "Together these used 18 vCPU-hours.", "These runs were for 6 cuts of its faces together."]}}